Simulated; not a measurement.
{"material": "amorphous Sc₀.₉Ga₀.₁O₁.₅ on 4H-SiC", "family": "amorphous insulators on GaN and silicon carbide", "design": {"channel": "4H-SiC", "host": "Sc", "guest": "Ga", "share": 0.1, "nitrogen": 0}, "what": "one cell of amorphous Sc₀.₉Ga₀.₁O₁.₅", "formula": "Ga4Sc38O63", "method": "Quenched from the melt with the learned potential PET-MAD, which also gave the vibrations, and relaxed with its cell in r²SCAN (our DFT code). The gap with vibrations is from one snapshot, so its difference from the gap at rest is noisy. A gap is at Γ. It passes over one filled level for every 20 anions, and up to as many empty ones that are spread over fewer than ten atoms. Our DFT code is version 0.2.0, and VASP is version 6.6.1, in our patched build r10. PET-MAD gives forces in two ways, as the gradient of its energy and by a quicker direct prediction, which needn't agree with it. This cell was quenched with the gradient, and the glasses in the method's own check against measurements with the direct forces. The optical permittivity is from r²SCAN in VASP.", "check_against_measurements": {"summary": "Barriers for holes were compared with 18 photoemission values from three groups, mostly of simple oxides on GaN. A change of insulator within one group's values was 0.63 eV off, against 1.03 eV for predicting no change, but among the metal oxides alone it was hardly better than predicting no change. Barriers for electrons failed the same check (1.6 eV off, no better than no change), and oxynitrides, the interface's own dipole and the other properties are unchecked.", "properties": {"barrier for holes": {"bar": "missed, with an error in a change of 0.63 eV, where 0.5 was allowed and predicting no change gives 1.03", "least_change_taken_as_resolved": "0.65 eV"}}, "failed": {"barrier for electrons": "an error in a change of 1.63 eV, against a bar of 0.50 and 1.60 for predicting no change"}}, "known_limit": "Against 12 measured cases on GaN and SiC, ten of this method's conduction edges were within about 0.8 eV, as often high as low. MgO's was about 3 eV too low, and that of an oxide of Al and Ti 1.5 eV too high. So a change in the barrier for electrons between insulators was no better than predicting none.", "caveats": ["By our own rule, a cell is partly crystallised if its cations' strongest Bragg peak is over half a perfect crystal's. Glassy ones have 0.15 to 0.4 of it, and some lie between.", "The hybrid's gaps of these glasses can miss those of real films by about 2 eV either way. Silica's is 9.9 eV against a measured 8.9 (Afanas'ev and Stesmans, 2000), and MgO's barriers on GaN are 2.3 eV for holes and 0.1 for electrons, against a measured 1.2 and 2.8 (Supardan and colleagues, 2019)."], "quench_ps": 13.8, "partly_crystallised": false, "density_g_cm3": 3.785, "optical_permittivity_zz": 4.155, "gap_ev": {"r2scan": 4.156, "hse06": 5.32, "dielectric_dependent_pbe0": 5.983, "dielectric_dependent_pbe0_with_vibrations": 5.672}, "cations": {"Ga": {"anions_around": 4.0, "median_bond_angstrom": 1.855}, "Sc": {"anions_around": 5.947, "median_bond_angstrom": 2.105}}, "largest_force_left_ev_angstrom": 0.036, "structure_from_learned_potential": {"lattice_angstrom": [[11.008, 0.0, 0.0], [0.0, 11.008, 0.0], [0.0, 0.0, 11.008]], "sites_fractional": [["Sc", 0.5098, 0.5665, 0.1288], ["O", 0.6949, 0.8488, 0.1974], ["Sc", 0.0582, 0.5466, 0.5713], ["Sc", 0.2194, 0.5477, 0.1184], ["Ga", 0.2902, 0.0241, 0.4], ["Sc", 0.1485, 0.5254, 0.8316], ["O", 0.4953, 0.9543, 0.7828], ["Sc", 0.0583, 0.9883, 0.5916], ["Sc", 0.1608, 0.2542, 0.5966], ["O", 0.6626, 0.084, 0.5652], ["Sc", 0.8613, 0.1538, 0.0873], ["O", 0.2257, 0.4285, 0.969], ["O", 0.5192, 0.3215, 0.7716], ["O", 0.3642, 0.5174, 0.221], ["O", 0.9079, 0.769, 0.1036], ["O", 0.535, 0.9744, 0.3388], ["O", 0.9875, 0.9902, 0.0199], ["Sc", 0.359, 0.3036, 0.8864], ["O", 0.2915, 0.3284, 0.4891], ["O", 0.3033, 0.2224, 0.7223], ["Sc", 0.6227, 0.0155, 0.1871], ["Sc", 0.3319, 0.6378, 0.6213], ["O", 0.7863, 0.3289, 0.0659], ["Ga", 0.7429, 0.4317, 0.1862], ["Sc", 0.0817, 0.0771, 0.8877], ["O", 0.7477, 0.5787, 0.1027], ["Sc", 0.3406, 0.0339, 0.7179], ["O", 0.1015, 0.6906, 0.9428], ["O", 0.0073, 0.8201, 0.5235], ["O", 0.0101, 0.2365, 0.1869], ["O", 0.5564, 0.7076, 0.9637], ["O", 0.9797, 0.6072, 0.4039], ["Sc", 0.6449, 0.301, 0.943], ["O", 0.7192, 0.9057, 0.9296], ["Sc", 0.3033, 0.4747, 0.3828], ["O", 0.8418, 0.2899, 0.6121], ["Sc", 0.581, 0.8054, 0.7146], ["Sc", 0.8663, 0.9008, 0.2559], ["Sc", 0.0808, 0.8419, 0.0979], ["O", 0.1758, 0.4006, 0.2665], ["O", 0.7571, 0.3882, 0.8094], ["O", 0.0234, 0.4955, 0.1271], ["Sc", 0.9364, 0.3147, 0.7733], ["Sc", 0.8713, 0.239, 0.448], ["O", 0.2252, 0.915, 0.6419], ["Sc", 0.1148, 0.7641, 0.3848], ["O", 0.0209, 0.9192, 0.7744], ["O", 0.1714, 0.6946, 0.2179], ["Sc", 0.8536, 0.7094, 0.5057], ["O", 0.5901, 0.4465, 0.2526], ["O", 0.4405, 0.5284, 0.5073], ["O", 0.6711, 0.1348, 0.0588], ["O", 0.2122, 0.6062, 0.474], ["Sc", 0.4761, 0.5749, 0.8555], ["Sc", 0.0694, 0.3292, 0.0321], ["O", 0.4882, 0.9559, 0.0589], ["O", 0.1541, 0.651, 0.6949], ["O", 0.9108, 0.0664, 0.5072], ["Sc", 0.6111, 0.7885, 0.3662], ["Sc", 0.7156, 0.7528, 0.0436], ["Sc", 0.9945, 0.4521, 0.3027], ["O", 0.4495, 0.1742, 0.964], ["O", 0.2558, 0.9612, 0.8769], ["O", 0.0337, 0.3228, 0.4438], ["Sc", 0.8612, 0.8602, 0.8372], ["Sc", 0.1712, 0.8144, 0.7851], ["O", 0.0567, 0.1508, 0.7105], ["O", 0.3881, 0.069, 0.5333], ["O", 0.0896, 0.4052, 0.6857], ["O", 0.3805, 0.7353, 0.7797], ["O", 0.8218, 0.3877, 0.3312], ["Sc", 0.3985, 0.8244, 0.9569], ["O", 0.3503, 0.6645, 0.0413], ["Sc", 0.6075, 0.4826, 0.4285], ["Ga", 0.5328, 0.0025, 0.5018], ["O", 0.7699, 0.8508, 0.6724], ["Sc", 0.6732, 0.2537, 0.676], ["O", 0.9633, 0.2177, 0.9295], ["Sc", 0.1474, 0.225, 0.309], ["O", 0.9872, 0.4609, 0.8914], ["O", 0.153, 0.104, 0.4663], ["O", 0.6972, 0.1586, 0.8265], ["Sc", 0.425, 0.3615, 0.6184], ["O", 0.0437, 0.8918, 0.2709], ["O", 0.8046, 0.0676, 0.2418], ["Sc", 0.3235, 0.0717, 0.0689], ["O", 0.5393, 0.8353, 0.5439], ["O", 0.2892, 0.1142, 0.2524], ["O", 0.3401, 0.494, 0.7417], ["O", 0.5023, 0.7099, 0.2503], ["Sc", 0.7707, 0.5597, 0.7652], ["O", 0.5105, 0.4426, 0.9794], ["O", 0.8252, 0.6871, 0.883], ["Ga", 0.7852, 0.9709, 0.5508], ["O", 0.8916, 0.5876, 0.6367], ["O", 0.2014, 0.1882, 0.9881], ["Sc", 0.3365, 0.7781, 0.2204], ["O", 0.6027, 0.6199, 0.7288], ["O", 0.266, 0.8935, 0.0977], ["O", 0.6965, 0.6383, 0.4402], ["Sc", 0.5935, 0.042, 0.9159], ["O", 0.5881, 0.3372, 0.5333], ["O", 0.7804, 0.8638, 0.4195], ["Sc", 0.9368, 0.6062, 0.014], ["O", 0.2797, 0.859, 0.3768]]}, "structure_after_r2scan": {"lattice_angstrom": [[11.154, 0.115, 0.177], [0.115, 10.911, -0.177], [0.177, -0.177, 10.805]], "sites_fractional": [["Sc", 0.516, 0.5654, 0.1262], ["O", 0.7035, 0.8792, 0.1867], ["Sc", 0.0552, 0.5517, 0.5731], ["Sc", 0.2209, 0.5486, 0.1112], ["Ga", 0.2965, 0.0205, 0.4082], ["Sc", 0.1509, 0.518, 0.8312], ["O", 0.4939, 0.9467, 0.7856], ["Sc", 0.0579, 0.9926, 0.6002], ["Sc", 0.1621, 0.2526, 0.5952], ["O", 0.6611, 0.0755, 0.5691], ["Sc", 0.856, 0.1707, 0.1051], ["O", 0.2261, 0.4168, 0.9662], ["O", 0.5201, 0.32, 0.761], ["O", 0.3619, 0.5629, 0.2296], ["O", 0.9117, 0.7712, 0.1029], ["O", 0.5278, 0.9754, 0.3431], ["O", 0.9713, 0.0076, 0.067], ["Sc", 0.3714, 0.3104, 0.8782], ["O", 0.2908, 0.3176, 0.4761], ["O", 0.2993, 0.232, 0.7218], ["Sc", 0.6131, 0.0361, 0.1945], ["Sc", 0.3294, 0.6294, 0.6191], ["O", 0.7895, 0.3445, 0.0704], ["Ga", 0.7409, 0.447, 0.1965], ["Sc", 0.0642, 0.0716, 0.9139], ["O", 0.7331, 0.59, 0.1083], ["Sc", 0.3406, 0.0432, 0.7405], ["O", 0.109, 0.6757, 0.9574], ["O", 0.0061, 0.8167, 0.5402], ["O", 0.9999, 0.2549, 0.2045], ["O", 0.5643, 0.7174, 0.9369], ["O", 0.986, 0.6073, 0.4021], ["Sc", 0.6592, 0.3075, 0.9446], ["O", 0.7287, 0.9099, 0.9203], ["Sc", 0.3083, 0.4698, 0.3757], ["O", 0.8435, 0.2868, 0.6041], ["Sc", 0.574, 0.794, 0.7064], ["Sc", 0.875, 0.9262, 0.2349], ["Sc", 0.0898, 0.8265, 0.1081], ["O", 0.191, 0.3972, 0.2496], ["O", 0.7615, 0.388, 0.8095], ["O", 0.025, 0.4996, 0.1313], ["Sc", 0.9384, 0.3095, 0.7714], ["Sc", 0.8757, 0.2299, 0.4322], ["O", 0.2229, 0.9263, 0.6554], ["Sc", 0.1114, 0.7628, 0.391], ["O", 0.0182, 0.916, 0.7993], ["O", 0.1689, 0.697, 0.2149], ["Sc", 0.8501, 0.7078, 0.4954], ["O", 0.5821, 0.4481, 0.2558], ["O", 0.4404, 0.5173, 0.5028], ["O", 0.6633, 0.1502, 0.0612], ["O", 0.2127, 0.5993, 0.4726], ["Sc", 0.4697, 0.5738, 0.8527], ["Sc", 0.0679, 0.33, 0.0367], ["O", 0.4932, 0.9632, 0.06], ["O", 0.1538, 0.6505, 0.7], ["O", 0.9131, 0.0631, 0.5118], ["Sc", 0.6222, 0.7952, 0.3501], ["Sc", 0.7087, 0.7633, 0.0388], ["Sc", 0.995, 0.4437, 0.3025], ["O", 0.4242, 0.1517, 0.9335], ["O", 0.2531, 0.958, 0.8936], ["O", 0.0383, 0.3204, 0.4403], ["Sc", 0.8556, 0.8442, 0.8132], ["Sc", 0.1762, 0.8174, 0.7885], ["O", 0.0571, 0.1518, 0.7191], ["O", 0.3869, 0.0698, 0.547], ["O", 0.0857, 0.4068, 0.6803], ["O", 0.3804, 0.7348, 0.7697], ["O", 0.816, 0.4013, 0.3402], ["Sc", 0.4067, 0.8233, 0.9569], ["O", 0.3626, 0.6451, 0.0133], ["Sc", 0.6144, 0.4798, 0.4347], ["Ga", 0.5301, 0.9984, 0.5108], ["O", 0.7631, 0.8387, 0.6557], ["Sc", 0.6767, 0.25, 0.6682], ["O", 0.9546, 0.2182, 0.9379], ["Sc", 0.1564, 0.225, 0.3067], ["O", 0.992, 0.4539, 0.8948], ["O", 0.1531, 0.0995, 0.4681], ["O", 0.6951, 0.1608, 0.8242], ["Sc", 0.425, 0.3478, 0.6062], ["O", 0.0408, 0.8881, 0.2819], ["O", 0.7955, 0.1007, 0.2684], ["Sc", 0.3171, 0.0616, 0.0671], ["O", 0.5401, 0.829, 0.5339], ["O", 0.296, 0.1057, 0.2575], ["O", 0.3391, 0.4888, 0.7403], ["O", 0.5211, 0.7314, 0.2142], ["Sc", 0.7634, 0.5574, 0.7596], ["O", 0.513, 0.4369, 0.976], ["O", 0.8242, 0.6802, 0.883], ["Ga", 0.7873, 0.9672, 0.5414], ["O", 0.8852, 0.5896, 0.6321], ["O", 0.1792, 0.1739, 0.0193], ["Sc", 0.3422, 0.7654, 0.2315], ["O", 0.599, 0.6063, 0.7131], ["O", 0.2769, 0.8776, 0.1041], ["O", 0.6961, 0.641, 0.4259], ["Sc", 0.5948, 0.0421, 0.9134], ["O", 0.5899, 0.3249, 0.5229], ["O", 0.7893, 0.8632, 0.4032], ["Sc", 0.9357, 0.6051, 0.0158], ["O", 0.2795, 0.8526, 0.3871]]}, "run_times": ["r²SCAN and HSE06 on the channel's crystal in our DFT code (8 atoms): 8 s on 16 vCPUs (Intel Xeon).", "melt and quench of the insulator on the channel with PET-MAD, 10 runs (280 atoms): 1,095 to 1,668 s each on 16 vCPUs (AMD EPYC).", "r²SCAN relaxation of the stack in our DFT code, 10 runs (376 atoms): 184 to 478 s each on 16 vCPUs (Intel Xeon).", "melt, quench and vibrations of the glass with PET-MAD, on its energy's gradient, 6 runs (105 atoms): 3,004 to 3,501 s each on 4 vCPUs (AMD EPYC).", "r²SCAN relaxation of the glass in our DFT code, 6 runs (105 atoms): 110 to 344 s each on 16 vCPUs (AMD EPYC, Intel Xeon).", "levels of the glass in our DFT code, once with HSE06 and twice with dielectric-dependent PBE0, 6 runs (105 atoms): 232 to 474 s each on 16 vCPUs (AMD EPYC, Intel Xeon)."]}